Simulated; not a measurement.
{"formula": "Rh4Ir2Pt3", "space_group": "C2/m", "property": "relaxed structure and formation energy", "method": {"name": "r²SCAN", "program": "dft", "known_error": "On alloys and other crystals with few anions or none in our tests, it missed measured formation enthalpies by 0.05 eV per atom and volumes by 1.5% on average. Its competing phases and elements may have used any of our builds. Put on one zero, their energies agreed within 0.13 meV per atom in nine of ten, but about one magnetic run in fifty ended in another state."}, "notes": ["A learned potential took the relaxation's first steps, and DFT finished it. No distortion of lower symmetry was looked for, except any that an order of spins or orbitals brings, so the crystal may be unstable against one.", "The values with spin–orbit coupling rest on a further run, with no atom moved. All the others leave it out.", "The hull is built from a list of measured and predicted phases of these elements, in the same method. Most of those were relaxed by a learned potential and then loosely by DFT, which in a few left the potential's cell as it was.", "In our tests the cohesive energies of 22 transition metals missed by 0.4 eV per atom on average, and a compound carries its elements' errors in proportion.", "The states at the Fermi level are averaged over about 0.1 eV.", "A label such as Rh1 counts that element's sites, in the structure's order.", "The formation energy is relative to fcc Rh, fcc Ir and fcc Pt.", "Our list of phases has no other structure of this formula, so none was compared."], "structure": {"cell": {"a": 11.588, "b": 3.849, "c": 6.106, "beta": 108.57}, "sites": [["Rh", "4i", 0.2217, 0, 0.3298], ["Rh", "4i", 0.4428, 0, 0.6713], ["Ir", "4i", 0.3304, 0, 0.0014], ["Pt", "2a", 0, 0, 0], ["Pt", "4i", 0.1125, 0, 0.6641]], "relaxed_in": "r²SCAN", "before_relaxation": {"source": "a calculated one from the Alexandria database", "space_group": "C2/m", "cell": {"a": 11.687, "b": 3.885, "c": 6.161, "beta": 108.44}, "sites": [["Rh", "4i", 0.2216, 0, 0.3295], ["Rh", "4i", 0.4431, 0, 0.6712], ["Ir", "4i", 0.3306, 0, 0.0013], ["Pt", "2a", 0, 0, 0], ["Pt", "4i", 0.1125, 0, 0.6649]]}}, "values": {"formation_energy_eV_per_atom": 0.0, "energy_above_hull_meV_per_atom": 44, "cohesive_energy_eV_per_atom": 5.9, "band_gap_eV": 0.0, "states_at_fermi_level_per_eV_per_atom": 1.32, "unenhanced_sommerfeld_coefficient_mJ_per_K2_per_mol_of_atoms": 3.11, "density_g_per_cm3": 17.77, "volume_Å3_per_atom": 14.34, "magnetic_order": "none", "formation_energy_with_spin_orbit_eV_per_atom": -0.007, "band_gap_with_spin_orbit_eV": 0.0, "states_at_fermi_level_with_spin_orbit_per_eV_per_atom": 1.29, "dimensions_of_bonding": 3, "is_polar": false, "nearest_neighbours_Å": {"Ir–Ir": 2.68, "Rh–Ir": 2.69, "Ir–Pt": 2.7, "Rh–Pt": 2.71}, "neighbours": {"Rh1": "3 Ir (1 at 2.69 and 2 at 2.72 Å), 5 Rh (2 at 2.71, 1 at 2.74 and 2 at 2.75 Å) and 4 Pt (3 at 2.71 and 1 at 2.72 Å) [cuboctahedron]", "Rh2": "6 Pt (2 at 2.71, 2 at 2.73 and 2 at 2.76 Å), 4 Rh (2 at 2.71, 1 at 2.74 and 1 at 2.81 Å) and 2 Ir at 2.73 and 2.75 Å [cuboctahedron]", "Ir": "2 Ir at 2.68 Å, 5 Rh at 2.69 to 2.75 Å and 5 Pt (1 at 2.70, 2 at 2.73 and 2 at 2.75 Å) [cuboctahedron]", "Pt1": "6 Rh at 2.71 Å, 4 Ir at 2.75 Å and 2 Pt at 2.76 Å [cuboctahedron]", "Pt2": "3 Ir (1 at 2.70 and 2 at 2.73 Å), 7 Rh at 2.71 to 2.76 Å and 2 Pt at 2.74 and 2.76 Å [cuboctahedron]"}, "lowest_mixture_of_other_formulas": [{"formula": "Rh2IrPt", "space_group": "P4/mmm", "share_of_atoms": 0.821, "formation_energy_eV_per_atom": -0.05, "structure_is_from": "our own calculations"}, {"formula": "RhPt4", "space_group": "I4/m", "share_of_atoms": 0.16, "formation_energy_eV_per_atom": -0.02, "structure_is_from": "Alexandria"}, {"formula": "RhIr8", "space_group": "I4/mmm", "share_of_atoms": 0.019, "formation_energy_eV_per_atom": -0.012, "structure_is_from": "Alexandria"}], "energy_above_that_mixture_meV_per_atom": 44}, "notes_on_the_results": {"notes": ["No lower state came from starting with parallel or opposed spins."]}, "run_times": {"relaxation_and_ground_state": ["The learned potential PET-MAD, first guess at the structure, which DFT may not use (9 atoms): 18 s on 4 vCPUs (AMD EPYC).", "r²SCAN single point, 3 runs (9 atoms): from 9 s (270 k-points, light settings) to 15 s (72 k-points, spin-polarised) on 4 vCPUs (AMD EPYC), summing to 35 s.", "r²SCAN single point, 18 runs: from 7 s (9 atoms, 270 k-points, spin-polarised, light settings) to 20 s (18 atoms, 144 k-points, spin-polarised, light settings) on 16 vCPUs (AMD EPYC), summing to 3.4 min.", "r²SCAN relaxation, 2 runs (9 atoms): 8 s (288 k-points, 5 steps) and 14 s (784 k-points, 4 steps) on 16 vCPUs (AMD EPYC).", "r²SCAN single point with band energies (9 atoms, 360 k-points, bands at 465 k-points): 17 s on 16 vCPUs (AMD EPYC).", "r²SCAN single point with density of states (9 atoms, 240 k-points, 1,920-point k-mesh for the density of states): 13 s on 16 vCPUs (AMD EPYC).", "r²SCAN+SOC single point with density of states (9 atoms, 240 k-points, 1,920-point k-mesh for the density of states): 67 s on 16 vCPUs (AMD EPYC).", "Together these used 90 vCPU-minutes."]}}